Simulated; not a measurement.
{"formula": "As2Te3O11", "space_group": "P-1", "property": "band gap", "method": {"name": "HSE06, without phonons or spin–orbit coupling, but for the values that name the coupling", "program": "dft"}, "notes": ["HSE06's band edges were sought on its k-mesh, at points where the ground state's bands lie at or near their edges, and where its own levels pointed to a narrower gap. So a place that symmetry doesn't fix is usually taken from those bands, and is only rough.", "The change that spin–orbit coupling makes to the gap is from HSE06 made self-consistent with it.", "Coordinates of k are in the reciprocal axes of the conventional cell."], "values": {"band_gap_eV": 4.65, "gap_type": "indirect, but nearly direct", "valence_top_at": "near k = (0.34, 0.51, 0.07)", "conduction_bottom_at": "near k = (0.46, 0.56, 0.08)", "least_direct_gap_eV": 4.67, "least_direct_gap_at": "near k = (0.43, 0.52, 0.15)", "band_gap_with_spin_orbit_eV": 4.59, "least_direct_gap_with_spin_orbit_eV": 4.62}, "structure": {"cell": {"a": 6.539, "b": 7.63, "c": 10.301, "alpha": 68.09, "beta": 82.15, "gamma": 77}, "sites": [["As", "2i", 0.1869, 0.096, 0.1122], ["As", "2i", 0.3082, 0.3871, 0.3912], ["Te", "2i", 0.1843, 0.7559, 0.5182], ["Te", "2i", 0.2721, 0.6022, 0.8474], ["Te", "2i", 0.2888, 0.0445, 0.7941], ["O", "2i", 0.0308, 0.9323, 0.1516], ["O", "2i", 0.0543, 0.3113, 0.1167], ["O", "2i", 0.153, 0.2222, 0.4419], ["O", "2i", 0.1684, 0.5978, 0.4031], ["O", "2i", 0.2059, 0.5322, 0.6834], ["O", "2i", 0.2416, 0.8473, 0.6893], ["O", "2i", 0.2996, 0.1491, 0.9454], ["O", "2i", 0.3298, 0.7923, 0.9303], ["O", "2i", 0.3756, 0.9963, 0.2284], ["O", "2i", 0.4086, 0.4332, 0.2249], ["O", "2i", 0.4952, 0.2972, 0.5115]], "relaxed_in": "r²SCAN+rVV10", "starting_structure": "a calculated one from the Materials Project"}, "ground_state": {"method": "r²SCAN+rVV10", "program": "dft", "energy_above_hull_meV_per_atom": 0, "band_gap_eV": 3.77, "band_gap_with_spin_orbit_eV": 3.73, "magnetic_order": "none"}, "notes_on_the_results": {"notes": ["At their nearest, the two edges' k-points lie 0.12 Å⁻¹ apart."], "on_the_method": {"known_error": "In our tests on crystals other than halides to which it gave 4 to 6 eV, HSE06 missed 14 measured band gaps by 0.4 eV on average, nearly always too narrow, and 28 edges of absorption by as much, either way."}}, "run_times": {"this_property": ["HSE06 single point with band energies, 2 runs (32 atoms, bands at 3 k-points): 37 s (12 k-points) and 96 s (18 k-points) on 16 vCPUs (AMD EPYC).", "HSE06+SOC single point with band energies (32 atoms, 12 k-points, bands at 3 k-points): 8.8 min on 8 vCPUs (AMD EPYC).", "Together these used 1.8 vCPU-hours."]}}